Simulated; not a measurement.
{"series": "Competing phases: rutile TiO₂ with 2 M for Ti and 2 Ta for Ti in 8 formula units, in the lowest arrangement found, stress-free", "what_changes": "M", "about": "These values are gathered from the members' own records, and the series may have further members that aren't given here. A pair of members is compared in the methods that have both. The methods disagree on it if two put it in opposite orders, each by more than any stated margin, and it's otherwise too close to tell if one is within that margin. Signs are counted likewise. A percentage is null where the mean size is within the margin. Agreement between methods doesn't show that they're right.", "quantities": [{"quantity": "the anatase phase's energy over the rutile one's, in meV per formula unit", "methods_and_checks": ["DFT in VASP at 0 K, in small ordered cells, from structures that the learned potential PET-MAD proposed. Each functional has its own relaxations, but for HSE06, which is on the r²SCAN+rVV10 structures. Of the checks against measurements that bear on such cells, r²SCAN+rVV10 passed none and missed 1, as the members' records say. A doped cell is one arrangement in one shape of cell, either of which can decide the sign of a change. Every method here puts undoped anatase, brookite and α-PbO₂-type TiO₂ below rutile, though all three are measured to lie above it."], "members": [{"member": "Al", "note": "As the cell repeats, its added Al and Ta atoms form an endless network of sites under 4.7 Å apart.", "r²SCAN+rVV10": 8.2, "PBEsol": -47.2, "LDA": -17.6, "HSE06": -75.9}, {"member": "Ga", "note": "As the cell repeats, its added Ta and Ga atoms form an endless network of sites under 4.7 Å apart.", "r²SCAN+rVV10": 32.2, "PBEsol": -29.7, "LDA": 0.9, "HSE06": -62.4}, {"member": "In", "note": "As the cell repeats, its added Ta and In atoms form endless sheets of sites under 4.7 Å apart.", "r²SCAN+rVV10": 47.6, "PBEsol": -19.0, "LDA": 11.1, "HSE06": -52.2}, {"member": "Sc", "note": "As the cell repeats, its added Sc and Ta atoms form an endless network of sites under 4.7 Å apart.", "r²SCAN+rVV10": 9.9, "PBEsol": -53.8, "LDA": -25.8, "HSE06": -81.3}], "agreement": {"margin": 1.5, "all methods": {"on_each_member's_sign": {"agree": 0, "disagree": 4}, "on_each_pair's_order": {"agree": 5, "disagree": 1}}, "PBEsol against r²SCAN+rVV10": {"on_each_member's_sign": {"agree": 0, "disagree": 4}, "on_each_pair's_order": {"agree": 5, "disagree": 1}, "mean_difference": -61.9, "mean_absolute_difference_as_percent_of_the_mean_size": 252.9, "mean_absolute_difference_in_changes_between_members_as_percent_of_their_mean_size": 25.2}, "LDA against r²SCAN+rVV10": {"on_each_member's_sign": {"agree": 1, "disagree": 2, "too_close_to_tell": 1}, "on_each_pair's_order": {"agree": 5, "disagree": 1}, "mean_difference": -32.3, "mean_absolute_difference_as_percent_of_the_mean_size": 132.1, "mean_absolute_difference_in_changes_between_members_as_percent_of_their_mean_size": 26.0}, "HSE06 against r²SCAN+rVV10": {"on_each_member's_sign": {"agree": 0, "disagree": 4}, "on_each_pair's_order": {"agree": 5, "disagree": 1}, "mean_difference": -92.4, "mean_absolute_difference_as_percent_of_the_mean_size": 377.6, "mean_absolute_difference_in_changes_between_members_as_percent_of_their_mean_size": 35.9}}}, {"quantity": "the α-PbO₂-type phase's energy over the rutile one's, in meV per formula unit", "methods_and_checks": ["DFT in VASP at 0 K, in small ordered cells, from structures that the learned potential PET-MAD proposed. Each functional has its own relaxations, but for HSE06, which is on the r²SCAN+rVV10 structures. Of the checks against measurements that bear on such cells, r²SCAN+rVV10 passed none and missed 1, as the members' records say. A doped cell is one arrangement in one shape of cell, either of which can decide the sign of a change. Every method here puts undoped anatase, brookite and α-PbO₂-type TiO₂ below rutile, though all three are measured to lie above it."], "members": [{"member": "Al", "note": "As the cell repeats, its added Al and Ta atoms form an endless network of sites under 4.7 Å apart.", "r²SCAN+rVV10": -61.4, "PBEsol": -55.5, "LDA": -67.8, "HSE06": -37.6}, {"member": "Ga", "note": "As the cell repeats, its added Ta and Ga atoms form an endless network of sites under 4.7 Å apart.", "r²SCAN+rVV10": -53.5, "PBEsol": -48.3, "LDA": -60.5, "HSE06": -32.2}, {"member": "In", "note": "As the cell repeats, its added Ta and In atoms form endless sheets of sites under 4.7 Å apart.", "r²SCAN+rVV10": -100.7, "PBEsol": -88.7, "LDA": -98.3, "HSE06": -83.4}, {"member": "Sc", "note": "As the cell repeats, its added Sc and Ta atoms form an endless network of sites under 4.7 Å apart.", "r²SCAN+rVV10": -69.4, "PBEsol": -59.9, "LDA": -69.3, "HSE06": -53.3}], "agreement": {"margin": 1.5, "all methods": {"on_each_member's_sign": {"agree": 4, "disagree": 0}, "on_each_pair's_order": {"agree": 5, "disagree": 0, "too_close_to_tell": 1}}, "PBEsol against r²SCAN+rVV10": {"on_each_member's_sign": {"agree": 4, "disagree": 0}, "on_each_pair's_order": {"agree": 6, "disagree": 0}, "mean_difference": 8.15, "mean_absolute_difference_as_percent_of_the_mean_size": 11.4, "mean_absolute_difference_in_changes_between_members_as_percent_of_their_mean_size": 16.0}, "LDA against r²SCAN+rVV10": {"on_each_member's_sign": {"agree": 4, "disagree": 0}, "on_each_pair's_order": {"agree": 5, "disagree": 0, "too_close_to_tell": 1}, "mean_difference": -2.72, "mean_absolute_difference_as_percent_of_the_mean_size": 5.6, "mean_absolute_difference_in_changes_between_members_as_percent_of_their_mean_size": 23.2}, "HSE06 against r²SCAN+rVV10": {"on_each_member's_sign": {"agree": 4, "disagree": 0}, "on_each_pair's_order": {"agree": 6, "disagree": 0}, "mean_difference": 19.6, "mean_absolute_difference_as_percent_of_the_mean_size": 27.5, "mean_absolute_difference_in_changes_between_members_as_percent_of_their_mean_size": 18.1}}}]}